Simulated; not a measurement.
{"formula": "SrWON2", "space_group": "P1", "property": "point defect", "of": {"defect": "W vacancy", "site": ["W", "1a", 0.6352, 0.6164, 0.1075]}, "method": {"name": "DD-RSH-CAM supercell at one k-point, with the atoms held where r²SCAN left them after a search in PBEsol, and corrected for its size", "program": "VASP 6.6.1, with our DFT code for the band gap and the permittivities, and pydefect 0.10.1 for the correction"}, "notes": ["Only the nearest neighbours are listed, so longer bonds may be left out."], "caution": "Some of these results are doubtful; see the notes after them.", "values": {"host_band_gap_eV": 1.52, "stable_charges": [2, -2], "further_charges_may_be_stable": true, "transition_levels": [{"charges": "+2/-2", "above_valence_band_eV": null, "below_conduction_band_eV": null}]}, "structure": {"cell": {"a": 5.613, "b": 5.664, "c": 9.802, "alpha": 74.53, "beta": 73.71, "gamma": 60.72}, "sites": [["Sr", "1a", 0, 0, 0], ["Sr", "1a", 0.2345, 0.2729, 0.2445], ["Sr", "1a", 0.4874, 0.5349, 0.4836], ["Sr", "1a", 0.7432, 0.7678, 0.7451], ["W", "1a", 0.1028, 0.1576, 0.6115], ["W", "1a", 0.386, 0.3946, 0.8575], ["W", "1a", 0.6352, 0.6164, 0.1075], ["W", "1a", 0.8409, 0.9211, 0.3731], ["O", "1a", 0.2469, 0.7507, 0.2658], ["O", "1a", 0.2693, 0.1867, 0.7797], ["O", "1a", 0.4949, 0.0039, 0.036], ["O", "1a", 0.773, 0.7159, 0.2675], ["N", "1a", 0.0091, 0.5044, 0.5214], ["N", "1a", 0.2609, 0.7146, 0.7431], ["N", "1a", 0.4762, 0.5272, 0.0013], ["N", "1a", 0.5114, 1.0057, 0.5053], ["N", "1a", 0.7396, 0.2472, 0.2466], ["N", "1a", 0.7596, 0.2258, 0.7665], ["N", "1a", 0.9836, 0.507, 1.0007], ["N", "1a", 0.9972, 0.029, 0.4967]], "relaxed_in": "r²SCAN", "starting_structure": "a calculated one from the Open Quantum Materials Database"}, "ground_state": {"method": "r²SCAN", "program": "our DFT code", "energy_above_hull_meV_per_atom": 0, "magnetic_order": "none"}, "notes_on_the_results": {"notes": ["Charges from +2 to −6 were calculated, in a supercell of 60 atoms whose images lie 9.7 Å apart. There, at one mean-value k-point, away from Γ, VASP relaxed 80 defect structures with PBEsol, and then, with r²SCAN, the best at each charge that the defect held. A relaxation stops, often at its first step in the second functional, once it is predicted to gain under 4 meV more in the first or 8 meV in the second, and that gain is counted. One that runs out of steps may have up to 50 meV left. The size correction (after Kumagai and Oba) uses a static permittivity of 26 to 74 by axis. Of three sites it is on the one that is lowest at a charge of −6, by 0.36 and 0.64 eV in PBEsol. Its other charges were started only there, and on another site its levels may differ. Of the four sites that W has, only three were calculated.", "VASP then ran DD-RSH-CAM on six of the defect's structures and on the perfect cell, with the atoms held. Those are the states that were stable in r²SCAN or might become so, and the hybrid hasn't tested any other charge. The valence-band top is the perfect cell's highest level, moved by r²SCAN's step from its k-point to the true top, and the gap of 1.5 eV is DD-RSH-CAM's by our DFT code. These values leave out spin–orbit coupling, which narrows the ground state's gap by 0.02 eV. DD-RSH-CAM's share of exact exchange falls from 100% at short range to 12% at long range, which is the inverse of the crystal's electronic permittivity, and is half way between at 0.3 Å. Where a band edge is made of d levels whose shell isn't full, DD-RSH-CAM's gap can be far too wide: by 1 to 3 eV in the monoxides from MnO to NiO (Liu et al., 2020, J. Phys.: Condens. Matter 32, 015502). In our tests it is 0.7 eV too wide in TiO₂, whose shell is empty, and in LiCoO₂, whose cobalt has no moment, it is 6.5 eV where HSE06 gives 4.2.", "A hybrid can put a charge's structures and spins in another order than r²SCAN does, and tends to favour bonds between anions. So any other one that r²SCAN had relaxed was to be repeated too, if by r²SCAN's differences of energy it would come within 0.2 eV of being stable in DD-RSH-CAM, within 0.5 eV at a charge that DD-RSH-CAM hadn't yet run, or within 0.8 eV where it has more such bonds than r²SCAN's choice. That added three runs, at a charge of 0, −1 and −2, but none of them changes the stable states.", "As the Fermi level rises through the gap, the defect's charge goes from +2 to −2.", "At a charge of −2, one N atom nearby moves 1.5 Å towards the site, and then has 1 N at 1.16 Å. At a charge of +2, one N atom nearby moves 2.2 Å, into the empty site, and then has 2 N at 1.16 to 1.19 Å.", "At a charge of 0, DD-RSH-CAM leaves a force of 2.4 eV/Å, net of any in the perfect cell, on an atom of a localised state that misses being stable by 0.15 eV, so that state might gain up to some tenths of an eV by relaxing.", "At a charge of −4 at least one starting structure didn't settle, or rearranged the whole cell, and is left out. At a charge of −4 or above, the vacancy's holes can bond the anions around it in many ways. So further starting structures brought those anions together, or moved one towards the empty site. The most promising new structures, if any, were also relaxed in r²SCAN, and count where it finds them clearly lower. A still lower one isn't ruled out. That near the conduction-band bottom, and at so high a charge, (+2/−2) may not lie in the gap at all, given the error of the correction for the cell's size.", "At one or more charges, the potentials at the distant atoms, on which the correction for the supercell's size is aligned, disagree among themselves. So that correction is unusually uncertain there, and the values that it's likeliest to spoil aren't given.", "The remaining notes are on the crystal's structure and ground state.", "At its size, the gap in r²SCAN is typically 20 to 40% too narrow, by our tests, and can be under half the real one."], "on_the_method": {"known_error": "This sort of defect wasn't checked systematically, but donors' levels deeper than 0.1 eV were 0.4 eV from measured ones on average, and anion vacancies' 0.2 eV."}}, "run_times": {"this_property": ["Our DFT code, r²SCAN DFPT permittivity and Born charges with their ground state (20 atoms, 108 k-points, further k-points of its own for the field's response): 2.0 min on 16 vCPUs (AMD EPYC).", "Our DFT code, RPA@r²SCAN dielectric matrix at one q-point with its ground state (20 atoms, 4 k-points, 1,075 empty bands, 150 eV screening cutoff): 53 s on 16 vCPUs (AMD EPYC).", "Our DFT code, DD-RSH-CAM single point (20 atoms, 75 k-points): 3.1 min on 32 vCPUs (AMD EPYC).", "Our DFT code, DD-RSH-CAM's screened stand-in single point with band energies (20 atoms, 75 k-points, bands at 1 k-point): 3.3 min on 32 vCPUs (AMD EPYC).", "Our DFT code, r²SCAN single point (20 atoms, 32 k-points): 16 s on 4 vCPUs (AMD EPYC).", "Our DFT code, HSE06 single point with band energies (20 atoms, 75 k-points, bands at 1 k-point): 3.2 min on 32 vCPUs (AMD EPYC).", "Our DFT code, r²SCAN single point with band energies (20 atoms, 75 k-points, bands at 4 k-points): 12 s on 16 vCPUs (AMD EPYC).", "Our DFT code, r²SCAN DFPT Γ-point phonons, permittivity and Born charges with their ground state (20 atoms, 108 k-points, further k-points of its own for the field's response): 4.7 min on 16 vCPUs (AMD EPYC).", "pydefect, finite-size charge corrections, 83 runs: 2 to 4 s each on 4 vCPUs, summing to 3.3 min.", "Its runs, timed or not, include those on the perfect crystal, and the semilocal search for the defect's structures."]}}